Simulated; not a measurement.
{"formula": "C13H16BNO2", "space_group": "C2/c", "property": "relaxed structure and formation energy", "method": {"name": "r²SCAN+rVV10", "program": "dft", "known_error": "On molecular and organic crystals with hydrogen in our tests, none with a Hubbard U, it put 14 formation energies 0.1 eV per atom below their measured enthalpies, and made volumes 5% too small, on average. Its competing phases and elements may have used any of our builds. Put on one zero, their energies agreed within 0.13 meV per atom in nine of ten, but about one magnetic run in fifty ended in another state."}, "notes": ["The hull is built from a list of measured and predicted phases of these elements, in the same method. Most of those were relaxed by a learned potential and then loosely by DFT, which in a few left the potential's cell as it was.", "The formation energy leaves out zero-point energy, which matters with so much hydrogen.", "The cohesive energy is relative to free atoms, and not to free molecules.", "An organic compound can lie far above the hull and still keep, since its bonds change only over high barriers.", "The groups are judged by their atoms' distances, and leave out bonds to metals.", "A label such as C1 counts that element's sites, in the structure's order.", "The formation energy is relative to graphite, H₂ molecules, α-rhombohedral B, O₂ molecules and N₂ molecules.", "Our list of phases has no other structure of this formula, so none was compared.", "In a crystal of molecules, the gap in r²SCAN+rVV10 was typically 35 to 45% narrower than by G₀W₀ in our tests."], "structure": {"cell": {"a": 10.851, "b": 13.241, "c": 10.042, "beta": 120.77}, "sites": [["C", "4e", 0, 0.0821, 0.25], ["C", "4e", 0, 0.2925, 0.25], ["C", "4e", 0, 0.8895, 0.25], ["C", "8f", 0.0755, 0.2381, 0.3887], ["C", "8f", 0.0763, 0.1336, 0.3905], ["C", "8f", 0.0786, 0.4283, 0.8213], ["C", "8f", 0.1014, 0.3622, 0.9548], ["C", "8f", 0.1917, 0.4063, 0.7785], ["H", "8f", 0.0343, 0.3872, 1], ["H", "8f", 0.0758, 0.2837, 0.9173], ["H", "8f", 0.1349, 0.2786, 0.4972], ["H", "8f", 0.1365, 0.0917, 0.4975], ["H", "8f", 0.1775, 0.4527, 0.6816], ["H", "8f", 0.1888, 0.3268, 0.7482], ["H", "8f", 0.2135, 0.3659, 0.0479], ["H", "8f", 0.2025, 0.0785, 0.1209], ["B", "4e", 0, 0.4098, 0.25], ["O", "8f", 0.0985, 0.4661, 0.3727], ["N", "4e", 0, 0.9779, 0.25]], "relaxed_in": "r²SCAN+rVV10", "before_relaxation": {"source": "a measured one from the Crystallography Open Database", "space_group": "C2/c", "cell": {"a": 11.096, "b": 13.292, "c": 10.428, "beta": 119.65}, "sites": [["C", "4e", 0, 0.0825, 0.25], ["C", "4e", 0, 0.2914, 0.25], ["C", "4e", 0, 0.8901, 0.25], ["C", "8f", 0.0751, 0.2369, 0.3802], ["C", "8f", 0.0761, 0.1332, 0.3817], ["C", "8f", 0.0757, 0.4301, 0.8167], ["C", "8f", 0.0987, 0.3645, 0.9458], ["C", "8f", 0.1849, 0.4078, 0.7732], ["H", "8f", 0.0389, 0.3877, 0.9843], ["H", "8f", 0.076, 0.2946, 0.9128], ["H", "8f", 0.1272, 0.2723, 0.4705], ["H", "8f", 0.1281, 0.0973, 0.4715], ["H", "8f", 0.1697, 0.451, 0.6904], ["H", "8f", 0.1783, 0.337, 0.7439], ["H", "8f", 0.196, 0.3689, 0.0236], ["H", "8f", 0.2227, 0.0792, 0.1426], ["B", "4e", 0, 0.4086, 0.25], ["O", "8f", 0.0953, 0.4647, 0.3654], ["N", "4e", 0, 0.9769, 0.25]]}}, "values": {"formation_energy_eV_per_atom": -0.206, "energy_above_hull_meV_per_atom": 209, "cohesive_energy_eV_per_atom": 4.88, "band_gap_eV": 3.9, "gap_is_direct": false, "least_direct_gap_eV": 3.94, "density_g_per_cm3": 1.23, "volume_Å3_per_atom": 9.39, "magnetic_order": "none", "covalent_groups_of_non_metals_per_formula_unit": {"C13H16BNO2": 1}, "dimensions_of_bonding": 0, "is_polar": false, "nearest_neighbours_Å": {"C–H": 1.08, "C–N": 1.17, "B–O": 1.37, "C–C": 1.38, "C–O": 1.47}, "neighbours": {"C1": "1 N at 1.38 Å and 2 C at 1.39 Å", "C2": "2 C at 1.40 Å (118° apart) and 1 B at 1.55 Å", "C3": "1 N at 1.17 Å", "C4 and C5": "1 H at 1.08 Å and 2 C at 1.38 to 1.40 Å (C–C–C 119 to 122°)", "C6": "1 O at 1.47 Å and 3 C (1 at 1.51, 1 at 1.52 and 1 at 1.57 Å)", "C7 and C8": "3 H at 1.09 Å and 1 C at 1.51 to 1.52 Å", "H1, H2, H3, H4, H5, H6, H7 and H8": "1 C at 1.08 to 1.09 Å", "B": "2 O at 1.37 Å (114° apart) and 1 C at 1.55 Å", "O": "1 B at 1.37 Å and 1 C at 1.47 Å (B–O–C 107°)", "N": "2 C at 1.17 and 1.38 Å (180° apart)"}, "lowest_mixture_of_other_formulas": [{"formula": "CH4", "space_group": "I-43m", "share_of_atoms": 0.455, "formation_energy_eV_per_atom": -0.258, "structure_is_from": "the Materials Project"}, {"formula": "C", "share_of_atoms": 0.303}, {"formula": "NH4B3O5", "space_group": "C2/c", "share_of_atoms": 0.131, "formation_energy_eV_per_atom": -1.793, "structure_is_from": "the Materials Project"}, {"formula": "NH3·H2O", "space_group": "Pbca", "share_of_atoms": 0.071, "formation_energy_eV_per_atom": -0.675}, {"formula": "NH3", "space_group": "P2_13", "share_of_atoms": 0.04, "formation_energy_eV_per_atom": -0.365, "structure_is_from": "the Materials Project"}], "energy_above_that_mixture_meV_per_atom": 209}, "measured": ["Measured at 200 K: a = 11.096 Å, b = 13.292 Å, c = 10.428 Å and β = 119.65° (Fang et al., RSC Adv., 2016; COD 7224645). The relaxed volume is 7.2% smaller. In the measured cell, the relaxed fractional coordinates put every atom but H within 0.10 Å of its measured place, and every H within 0.27 Å. A measured place of H is often rough, above all where it was found with X-rays, which hardly see H and put it too near the atom that it is bonded to."], "notes_on_the_results": {"notes": ["DFT reaches this structure both by itself and after a learned potential has taken the relaxation's first steps. No distortion of lower symmetry was looked for, except any that an order of spins or orbitals brings, so the crystal may be unstable against one.", "Its volume ends 7% smaller than in the measured structure from which it began. The calculation leaves out thermal and zero-point expansion.", "The strongest bonds, judged by their lengths, form separate C₁₃H₁₆BO₂N groups, and the shortest contact between those is H–H at 2.34 Å. Between atoms other than H it is C–C at 3.28 Å.", "No moments survive from a start with parallel spins.", "The band gap is indirect, from a point near k = (0.4, 0, 0.13) to Γ. The least direct gap lies at a point near k = (0.24, 0, −0.02). Here k is in the reciprocal axes of the conventional cell."]}, "run_times": {"relaxation_and_ground_state": ["The learned potential PET-MAD, first guess at the structure, which DFT may not use (66 atoms): 32 s on 4 vCPUs (AMD EPYC).", "r²SCAN+rVV10 single point, 2 runs (66 atoms, spin-polarised): 9 s (16 k-points) and 22 s (18 k-points) on 16 vCPUs.", "r²SCAN+rVV10 relaxation, 5 runs (66 atoms): from 11 s (3×3×3 k-mesh, 2 steps) to 45 s (18 k-points, 13 steps) on 16 vCPUs, summing to 1.8 min.", "r²SCAN+rVV10 single point with band energies, 3 runs (66 atoms, 3×3×3 k-mesh): from 9 s (bands at 20 k-points) to 14 s (bands at 34 k-points) on 16 vCPUs (AMD EPYC), summing to 36 s.", "Together these used 49 vCPU-minutes."]}}